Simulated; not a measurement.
{"formula": "Pt3Ag2Au", "space_group": "P-3m1", "property": "electric field gradients and quadrupole couplings", "method": {"name": "r²SCAN", "program": "dft", "known_error": "These runs use's own PAW data, which differ from the ground state's."}, "notes": ["The gradients are for atoms at rest. Vzz is the tensor's principal value of largest size. A coupling is the size of eQVzz/h, for the isotope's tabulated quadrupole moment Q (Stone, IAEA, INDC(NDS)-0833, 2021). A site's number counts its element's sites in the structure's order.", "Spin–orbit coupling is left out, which can move the gradients at and beside Pt and Au. In our tests it moved some heavy elements' by next to nothing, and Bi's in Bi₂Se₃ by over half."], "caution": "Some of these results are doubtful; see the notes after them.", "values": {"sites": {"Pt1": {"Vzz_1e21_V_per_m2": -3.41, "asymmetry": 0.0}, "Pt2": {"Vzz_1e21_V_per_m2": -5.83, "asymmetry": 0.0}, "Ag": {"Vzz_1e21_V_per_m2": -5.25, "asymmetry": 0.0}, "Au": {"Vzz_1e21_V_per_m2": -2.2, "asymmetry": 0.0, "Vzz_axis": "along c", "isotope": "197Au", "quadrupole_coupling_size_MHz": 29.2, "highest_NQR_line_MHz": 14.6}}}, "structure": {"cell": {"a": 2.8, "c": 14.24}, "sites": [["Pt", "1a", 0, 0, 0], ["Pt", "2d", "1/3", "2/3", 0.3318], ["Ag", "2d", "1/3", "2/3", 0.8337], ["Au", "1b", 0, 0, 0.5]], "relaxed_in": "r²SCAN", "starting_structure": "a calculated one from the Open Quantum Materials Database"}, "ground_state": {"method": "r²SCAN", "program": "dft", "energy_above_hull_meV_per_atom": 16, "magnetic_order": "none"}, "notes_on_the_results": {"notes": ["By Löwdin's projections in the DFT code, Au's d orbitals hold 9.74 electrons, and dxy + dx²−y² − (dxz + dyz)/2 − dz² is +0.01, with z along the axis of Vzz. These counts move charge from anions to cations, so they compare only between sites with like neighbours, and to about 0.03 electron. A positive imbalance makes Vzz more positive, but uneven p orbitals, which aren't counted, often outweigh it.", "The gradient at Pt1 and Pt2 is what is left of large parts that cancel.", "The gradient at Au is less sure than the known error says. Those of linear gold(I) were 11 to 38% too small, and those of square-planar gold(III) up to 1.9 mm/s off, most of all where the measured one is near zero.", "At Pt1, Pt2 and Ag, a coarser mesh of k-points may change the gradient by up to a quarter, or by 0.04 × 10²¹ V/m² where it is small.", "We haven't compared a gradient at Pt1 and Pt2 with measurement, so the known error doesn't cover it."]}, "run_times": {"this_property": ["r²SCAN single point with electric field gradients (6 atoms, 4,500 k-points): 2.1 min on 4 vCPUs (Intel Xeon).", "r²SCAN single point with electric field gradients on a coarser k-mesh as a check (6 atoms, 2,304 k-points): 83 s on 4 vCPUs (Intel Xeon).", "r²SCAN single point (6 atoms, 972 k-points): 17 s on 4 vCPUs (AMD EPYC).", "Together these used 15 vCPU-minutes."]}}